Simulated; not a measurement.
{"material": "amorphous SiO₂/largely crystalline HfO₂ with an oxide layer of Ti, at 3.6×10¹⁴ cations/cm²", "family": "thinner and thicker dipole layers between amorphous silica and largely crystalline hafnia", "design": {"dopant": "Ti", "codopant": null, "share": 50, "cations": 4}, "added_cations_1e14_per_cm2": {"Ti": 3.63}, "method": "Learned potentials made this structure. NEP89 quenched the two films, and PET-MAD relaxed them, and then, with every mass set to 25 u, melted the middle of the stack at 5000 K, held it at 3200 K for 4.5 ps, cooled it to 1400 K in 9 ps and then to 100 K, and relaxed it. r²SCAN at 500 eV (PAW, Γ point, dipole correction) then relaxed it for up to 12 steps, towards 0.12 eV/Å. Atoms tagged 0 stayed where the potentials put them, and those tagged 2 moved as one body. The undoped stacks' and crystalline oxides' values were calculated beforehand in the DFT code, with the same PAW files. A threshold shift is the vacuum step of a blank, which is the same stack with a layer of HfO₂, less this stack's. The blank's layer has as many cations as this one. What HSE06 adds to the blank is taken from a blank with eight. No cell was tested for whether bonds still join the silica to the hafnia.", "check_against_measurements": "At this dose the method failed its check. With La, Al and Y, mean shifts from the blank were 0.165 V off, where predicting no shift gives 0.166, though the three came out in the measured order. From the stack with no layer, which wasn't the check's zero, they were 0.05 V off. The measured values were interpolated or scaled from other doses, and the other elements and quantities are unchecked at this one. Measured with Ti alone, in other stacks: about +0.25 V for 1 nm of its oxide (Maeng et al., Applied Physics Letters 96, 082905, 2010).", "limits": "There is no silicon channel, gate metal or fixed charge, and the layer was put at the interface by hand. The potentials have no explicit long-range electrostatics. PET-MAD's energies favour large dipoles more than r²SCAN's do, so it probably exaggerates differences between layers. The slab's free faces can set its gap. The melt's height is fixed by an assumed volume for each oxide, which the added thickness mostly repeats.", "note": "This is one small glass. Its step scatters from glass to glass by 0.6 to 1.2 V, depending on the layer, so only the mean of many is a prediction. A state's shares are as the DFT code divides it among the atoms, and another division would give other shares.", "zero_of_the_shifts": "The blank only adds HfO₂ to HfO₂, which should shift nothing, yet its vacuum step lies 0.21 ± 0.05 V from that of the stack with no layer, for an unknown cause. So the zero of these shifts is unsure by about that much, and those from the blank were mostly more negative than the measured ones. This layer's mean shift is negative from the blank and positive from the stack with no layer, so the calculation doesn't show which way it moves a threshold.", "threshold_shift_of_all_cells_V": {"mean": -0.083, "standard_error": 0.065, "cells": 126, "mean_from_the_stack_with_no_layer": 0.122}, "r2SCAN": {"vacuum_step_hafnia_less_silica_eV": -0.871, "slab_gap_eV": 3.216, "highest_filled_state_shares": {"O": 0.96, "Si": 0.0, "Hf": 0.04, "Ti": 0.0}, "lowest_empty_state_shares": {"O": 0.21, "Si": 0.01, "Hf": 0.02, "Ti": 0.76}, "threshold_shift_V": -0.351, "largest_force_left_eV_per_angstrom": 0.077, "dopants": {"Ti": {"effective_coordination_number": 4.07, "oxygen_bond_angstrom": 1.838, "share_of_its_oxygens_on_Si": 0.33, "share_of_its_oxygens_on_Hf": 0.6}}, "Si_O_Si_bridges": 44, "oxygens_on_one_Si": 8, "O_O_bonds": 0}, "structure_from_the_learned_potentials": {"cell_angstrom": [10.5, 10.5, 28.0], "elements": "O O Si O Si O Si O O O O Si O Si O O Si O O O O O O Si O O O O Si O O O Si Si Si O O Si O O Si O Si O O Si Si O O Si O Si Si O Si Si O O O O O O O O O O O Si O O Si Si Hf O O Hf O Hf Hf O O O O O O Hf O Hf O O O O O Hf Hf O Hf Hf O O Hf Hf O O Hf Hf Hf O O Hf O Hf O O O O O O Hf Hf O O O Hf O Hf O O O O O O O O O O O O Hf O O O Hf Hf O O O O O Ti O Ti Ti Ti O O", "tags": "111000110001001010101111110011110111101001001100010100001011100110110101222222112212222211212222122111211211212111222212121211211121111121121121111111111111", "positions_angstrom": [[7.043, 2.547, 10.448], [3.154, 5.55, 10.199], [0.202, 6.166, 10.868], [10.055, 2.446, 9.144], [4.059, 4.326, 6.194], [10.076, 6.903, 7.985], [2.894, 6.124, 11.684], [9.396, 1.506, 13.712], [9.13, 8.247, 6.107], [6.52, 6.773, 7.948], [8.006, 0.011, 6.039], [4.219, 8.708, 10.674], [5.602, 4.932, 6.128], [1.937, 6.441, 5.886], [0.893, 7.372, 9.962], [5.473, 0.71, 6.776], [8.067, 5.336, 12.177], [7.048, 4.171, 8.18], [7.753, 8.756, 15.643], [9.766, 10.467, 7.892], [9.13, 0.288, 10.296], [5.477, 7.963, 9.989], [3.439, 9.5, 9.49], [3.483, 0.629, 9.522], [4.934, 3.84, 9.744], [9.285, 6.281, 11.624], [3.003, 5.303, 5.348], [2.064, 6.485, 7.511], [9.951, 0.01, 13.285], [9.608, 5.837, 17.019], [2.145, 3.338, 9.404], [2.866, 8.155, 14.342], [3.913, 1.186, 6.62], [8.215, 9.684, 11.036], [6.563, 3.949, 9.769], [4.368, 9.808, 11.882], [1.307, 6.017, 12.044], [9.46, 9.825, 6.402], [7.112, 5.077, 10.837], [7.665, 1.368, 8.233], [1.809, 9.397, 6.143], [7.985, 8.309, 10.135], [6.841, 5.403, 7.125], [6.835, 9.361, 8.152], [8.884, 9.518, 12.514], [0.629, 3.324, 9.983], [6.793, 7.977, 9.007], [0.389, 10.054, 5.618], [3.007, 0.001, 5.91], [6.053, 1.355, 10.955], [3.948, 2.685, 5.901], [3.45, 4.285, 9.251], [1.074, 7.456, 8.346], [0.328, 6.162, 5.581], [9.141, 1.09, 8.908], [9.542, 6.713, 6.459], [5.015, 1.061, 9.773], [3.537, 4.511, 7.674], [6.83, 10.485, 11.285], [4.885, 6.25, 15.439], [0.084, 4.837, 9.952], [3.166, 1.264, 8.066], [1.465, 8.93, 7.706], [0.744, 2.787, 11.512], [3.348, 7.66, 11.534], [2.218, 7.992, 5.381], [0.654, 0.229, 12.221], [8.54, 2.858, 14.04], [8.254, 5.712, 6.345], [2.556, 1.126, 10.733], [6.946, 0.243, 7.282], [1.609, 1.494, 11.982], [9.867, 8.712, 22.215], [2.863, 2.215, 20.646], [8.112, 4.619, 22.642], [8.115, 0.805, 21.127], [9.861, 2.217, 20.643], [4.614, 0.805, 21.13], [1.191, 8.785, 15.844], [8.074, 6.226, 19.059], [2.863, 7.462, 20.63], [1.115, 9.857, 22.647], [7.045, 2.265, 14.327], [8.118, 9.861, 22.648], [9.865, 4.935, 20.827], [6.365, 8.714, 22.219], [6.363, 10.189, 20.837], [1.116, 6.05, 21.11], [4.63, 0.236, 14.781], [5.491, 8.796, 17.405], [4.611, 9.86, 22.652], [1.203, 1.053, 19.03], [9.87, 7.463, 20.627], [2.865, 3.468, 22.228], [6.364, 3.471, 22.223], [8.113, 2.175, 22.599], [1.069, 5.221, 17.136], [9.863, 3.469, 22.225], [9.866, 10.189, 20.831], [6.448, 0.85, 16.962], [4.991, 5.083, 17.258], [8.165, 10.087, 17.066], [4.616, 2.173, 22.603], [0.085, 9.766, 14.55], [6.402, 2.26, 18.415], [1.115, 0.804, 21.125], [9.711, 7.338, 18.531], [8.102, 8.776, 18.595], [1.115, 7.414, 22.586], [9.951, 1.973, 18.47], [1.115, 4.613, 22.643], [6.719, 7.211, 14.942], [3.577, 5.49, 12.98], [1.03, 3.391, 18.011], [6.365, 4.936, 20.822], [8.118, 7.42, 22.581], [6.36, 2.216, 20.643], [2.866, 4.933, 20.829], [2.785, 2.339, 18.529], [8.115, 6.054, 21.108], [4.504, 0.925, 18.797], [4.616, 4.617, 22.644], [10.283, 8.746, 17.246], [2.864, 8.711, 22.218], [3.066, 5.228, 16.863], [3.014, 6.076, 14.802], [1.11, 2.17, 22.6], [4.952, 6.204, 18.876], [8.081, 1.022, 19.0], [6.462, 3.691, 16.922], [6.367, 7.466, 20.629], [0.948, 6.262, 18.85], [6.899, 6.201, 16.839], [2.343, 1.778, 13.412], [4.533, 3.44, 18.489], [2.715, 9.551, 16.779], [4.618, 7.42, 22.581], [9.597, 0.934, 16.861], [6.49, 7.508, 18.555], [2.865, 10.188, 20.834], [8.509, 3.468, 18.287], [5.601, 8.31, 13.757], [4.615, 6.052, 21.108], [4.459, 10.4, 16.975], [4.337, 3.228, 14.751], [5.274, 1.89, 12.283], [8.872, 3.718, 15.401], [1.688, 4.214, 15.085], [7.427, 6.12, 13.449], [8.191, 4.574, 16.899], [8.559, 3.879, 12.765], [2.609, 2.697, 14.987], [4.174, 9.248, 13.61], [5.355, 1.882, 14.055], [1.299, 6.784, 15.758], [2.95, 1.768, 16.583]]}, "structure_after_r2SCAN": {"cell_angstrom": [10.5, 10.5, 28.0], "elements": "O O Si O Si O Si O O O O Si O Si O O Si O O O O O O Si O O O O Si O O O Si Si Si O O Si O O Si O Si O O Si Si O O Si O Si Si O Si Si O O O O O O O O O O O Si O O Si Si Hf O O Hf O Hf Hf O O O O O O Hf O Hf O O O O O Hf Hf O Hf Hf O O Hf Hf O O Hf Hf Hf O O Hf O Hf O O O O O O Hf Hf O O O Hf O Hf O O O O O O O O O O O O Hf O O O Hf Hf O O O O O Ti O Ti Ti Ti O O", "tags": "111000110001001010101111110011110111101001001100010100001011100110110101222222112212222211212222122111211211212111222212121211211121111121121121111111111111", "positions_angstrom": [[7.052, 2.476, 10.422], [3.183, 5.573, 10.111], [0.242, 6.129, 10.888], [10.055, 2.446, 9.144], [4.059, 4.326, 6.194], [10.076, 6.903, 7.985], [2.953, 6.062, 11.625], [9.622, 1.29, 13.56], [9.13, 8.247, 6.107], [6.52, 6.773, 7.948], [8.006, 0.011, 6.039], [4.233, 8.659, 10.628], [5.602, 4.932, 6.128], [1.937, 6.441, 5.886], [0.9, 7.345, 9.965], [5.473, 0.71, 6.776], [8.159, 5.149, 12.131], [7.048, 4.171, 8.18], [7.908, 8.404, 15.423], [9.766, 10.467, 7.892], [9.143, 0.273, 10.283], [5.491, 7.91, 9.98], [3.448, 9.429, 9.434], [3.562, 0.558, 9.464], [4.94, 3.777, 9.74], [9.327, 6.198, 11.655], [3.003, 5.303, 5.348], [2.064, 6.485, 7.511], [10.148, -0.216, 13.153], [9.751, 5.43, 16.776], [2.164, 3.315, 9.403], [2.929, 7.842, 14.232], [3.913, 1.186, 6.62], [8.269, 9.625, 11.009], [6.573, 3.884, 9.754], [4.429, 9.747, 11.816], [1.378, 5.983, 12.036], [9.46, 9.825, 6.402], [7.176, 4.982, 10.809], [7.665, 1.368, 8.233], [1.809, 9.397, 6.143], [8.012, 8.272, 10.096], [6.841, 5.403, 7.125], [6.835, 9.361, 8.152], [9.016, 9.353, 12.418], [0.66, 3.268, 10.002], [6.793, 7.977, 9.007], [0.389, 10.054, 5.618], [3.007, 0.001, 5.91], [6.089, 1.259, 10.914], [3.948, 2.685, 5.901], [3.467, 4.251, 9.241], [1.074, 7.456, 8.346], [0.328, 6.162, 5.581], [9.141, 1.09, 8.908], [9.542, 6.713, 6.459], [5.123, 0.906, 9.678], [3.537, 4.511, 7.674], [6.899, 10.427, 11.328], [4.924, 5.95, 15.348], [0.13, 4.785, 9.999], [3.166, 1.264, 8.066], [1.465, 8.93, 7.706], [0.814, 2.642, 11.494], [3.405, 7.618, 11.552], [2.218, 7.992, 5.381], [0.816, 0.016, 12.047], [8.698, 2.595, 13.855], [8.254, 5.712, 6.345], [2.705, 1.114, 10.677], [6.946, 0.243, 7.282], [1.705, 1.343, 11.9], [10.023, 8.161, 21.962], [3.019, 1.664, 20.393], [8.268, 4.068, 22.389], [8.272, 0.254, 20.874], [10.017, 1.666, 20.39], [4.77, 0.254, 20.877], [1.349, 8.467, 15.702], [8.216, 5.7, 18.786], [3.02, 6.912, 20.377], [1.271, 9.306, 22.394], [7.203, 1.961, 14.058], [8.274, 9.31, 22.394], [10.021, 4.385, 20.574], [6.522, 8.163, 21.966], [6.52, 9.639, 20.584], [1.273, 5.5, 20.857], [4.758, -0.079, 14.616], [5.639, 8.259, 17.065], [4.768, 9.31, 22.399], [1.349, 0.562, 18.777], [10.026, 6.912, 20.374], [3.022, 2.917, 21.975], [6.52, 2.921, 21.97], [8.269, 1.624, 22.346], [1.18, 4.763, 16.928], [10.019, 2.918, 21.972], [10.022, 9.639, 20.578], [6.624, 0.398, 16.747], [5.103, 4.575, 17.002], [8.4, 9.646, 16.892], [4.772, 1.622, 22.35], [0.31, 9.502, 14.378], [6.602, 1.803, 18.175], [1.271, 0.253, 20.872], [9.845, 6.881, 18.295], [8.21, 8.26, 18.375], [1.271, 6.864, 22.332], [10.121, 1.529, 18.242], [1.271, 4.062, 22.39], [6.734, 6.94, 14.841], [3.68, 5.307, 12.82], [1.165, 2.932, 17.814], [6.521, 4.386, 20.569], [8.274, 6.87, 22.328], [6.516, 1.665, 20.39], [3.023, 4.382, 20.576], [2.932, 1.854, 18.304], [8.272, 5.503, 20.855], [4.647, 0.401, 18.565], [4.772, 4.066, 22.39], [10.369, 8.384, 17.065], [3.021, 8.161, 21.964], [3.173, 4.638, 16.626], [3.095, 5.753, 14.678], [1.267, 1.619, 22.347], [5.088, 5.677, 18.629], [8.272, 0.493, 18.75], [6.618, 3.237, 16.673], [6.523, 6.915, 20.376], [1.079, 5.778, 18.632], [7.013, 5.758, 16.613], [2.467, 1.534, 13.324], [4.711, 2.922, 18.25], [2.854, 9.188, 16.677], [4.774, 6.869, 22.328], [9.767, 0.549, 16.608], [6.614, 7.004, 18.314], [3.021, 9.637, 20.581], [8.59, 2.975, 18.101], [5.641, 8.008, 13.573], [4.771, 5.501, 20.855], [4.659, 9.931, 16.759], [4.492, 2.969, 14.677], [5.242, 1.787, 12.199], [9.018, 3.37, 15.256], [1.714, 3.92, 14.832], [7.465, 5.805, 13.429], [8.3, 4.182, 16.755], [8.714, 3.679, 12.625], [2.73, 2.447, 14.874], [4.215, 8.956, 13.462], [5.478, 1.609, 13.948], [1.486, 6.466, 15.749], [3.062, 1.377, 16.356]]}, "run_times": ["melt and quench of 2 cells with the learned potential PET-MAD, 64 runs (156 atoms): 2,020 to 5,730 s each on 4 vCPUs (AMD EPYC, Intel Xeon).", "r²SCAN relaxation, 128 runs (156 atoms): 102 to 724 s each on 16 vCPUs (AMD EPYC, Intel Xeon).", "HSE06 single point, 4 runs (156 atoms): 364 to 575 s each on 16 vCPUs (AMD EPYC)."]}